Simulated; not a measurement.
{"material": "amorphous SiO₂/largely crystalline HfO₂ with an oxide layer of 75% U and 25% B", "family": "dipole layers between amorphous silica and largely crystalline hafnia", "design": {"dopant": "U", "codopant": "B", "share": 25}, "added_cations_1e14_per_cm2": {"B": 1.81, "U": 5.44}, "method": "Learned potentials made this structure. NEP89 quenched the two films, and PET-MAD relaxed them, and then, with every mass set to 25 u, melted the middle of the stack at 5000 K, held it at 3200 K for 4.5 ps, cooled it to 1400 K in 9 ps and then to 100 K, and relaxed it. r²SCAN at 500 eV (PAW, Γ point, dipole correction) then relaxed it for up to 12 steps, towards 0.12 eV/Å. Atoms tagged 0 stayed where the potentials put them, and those tagged 2 moved as one body. The undoped stacks' and crystalline oxides' values were calculated beforehand in the DFT code, with the same PAW files. A threshold shift is the vacuum step of a blank, which is the same stack with a layer of HfO₂, less this stack's.", "check_against_measurements": "This method missed its check: for six elements, differences between mean shifts were 0.32 V off, where 0.25 was allowed and predicting no change gives 0.44. That supports a large change's direction, and not its size. The other quantities are unchecked. No measured shift was compared for B. No measured shift was compared for U.", "limits": "There is no silicon channel, gate metal or fixed charge, and the layer was put at the interface by hand. The potentials have no explicit long-range electrostatics. PET-MAD's energies favour large dipoles more than r²SCAN's do, so it probably exaggerates differences between layers. The slab's free faces can set its gap. The melt's height is fixed by an assumed volume for each oxide, which the added thickness mostly repeats.", "note": "This is one small glass. Its step scatters from glass to glass by 0.6 to 1.2 V, depending on the layer, so only the mean of many is a prediction. A state's shares are as the DFT code divides it among the atoms, and another division would give other shares.", "zero_of_the_shifts": "The blank only adds HfO₂ to HfO₂, which should shift nothing, yet its vacuum step lies 0.26 ± 0.05 V from that of the stack with no layer, for an unknown cause. So the zero of these shifts is unsure by about that much, and those from the blank were mostly more negative than the measured ones.", "threshold_shift_of_all_cells_V": {"mean": -0.336, "standard_error": 0.064, "cells": 117, "mean_from_the_stack_with_no_layer": -0.076}, "r2SCAN": {"vacuum_step_hafnia_less_silica_eV": -0.869, "slab_gap_eV": 1.157, "highest_filled_state_shares": {"Si": 0.0, "O": 0.96, "Hf": 0.04, "U": 0.0, "B": 0.0}, "lowest_empty_state_shares": {"Si": 0.0, "O": 0.11, "Hf": 0.0, "U": 0.89, "B": 0.0}, "threshold_shift_V": -1.106, "largest_force_left_eV_per_angstrom": 0.313, "dopants": {"B": {"effective_coordination_number": 2.99, "oxygen_bond_angstrom": 1.363, "share_of_its_oxygens_on_Si": 0.8, "share_of_its_oxygens_on_Hf": 0.0}, "U": {"effective_coordination_number": 4.67, "oxygen_bond_angstrom": 2.026, "share_of_its_oxygens_on_Si": 0.21, "share_of_its_oxygens_on_Hf": 0.64}}, "Si_O_Si_bridges": 40, "oxygens_on_one_Si": 16, "O_O_bonds": 0}, "structure_from_the_learned_potentials": {"cell_angstrom": [10.5, 10.5, 30.0], "elements": "Si Si O O O Si O Si Si O O Si O O Si O O O O O O Si O O Si Si Si Si O O O Si O O O O Si O Si O O O O O Si O O O Si O O Si O Si O O Si O O O Si O Si O O O O O Si O Si O O O O Hf O Hf O Hf O O Hf O Hf Hf O O Hf O O O Hf O Hf O Hf O O O Hf O Hf O Hf Hf O Hf O O O O O O O O O O O O Hf O O O O Hf Hf O O Hf O O O Hf Hf Hf O Hf O O Hf O O O O O O O O U O O O O O O O U U O O O O U O B O U O O U O B", "tags": "01101100010001111011011010111101100111011111110010010011101000001100010021211111222212222112121221111122111221211121212122121212122221222111221111111111111111111111111111111", "positions_angstrom": [[5.265, 9.789, 6.158], [7.521, 5.777, 9.249], [5.255, 8.083, 11.846], [4.364, 3.748, 6.563], [6.311, 6.581, 10.038], [2.256, 5.724, 11.807], [2.082, 4.79, 7.214], [4.171, 7.804, 8.172], [0.012, 1.104, 6.885], [5.068, 0.066, 10.888], [4.382, 6.175, 7.891], [0.307, 8.926, 5.894], [2.952, 1.602, 7.368], [7.712, 1.926, 12.157], [9.18, 9.333, 10.99], [1.273, 0.182, 15.764], [1.526, 6.985, 12.522], [5.263, 8.869, 7.536], [9.825, 3.039, 10.925], [9.317, 0.411, 10.671], [6.665, 4.502, 8.684], [3.703, 9.772, 10.432], [1.803, 2.92, 9.117], [0.81, 10.486, 5.997], [8.68, 1.873, 10.841], [8.231, 9.89, 6.13], [6.451, 8.887, 12.586], [5.281, 6.52, 11.349], [2.848, 9.534, 11.793], [7.202, 10.445, 15.571], [0.596, 0.721, 8.383], [5.632, 3.562, 15.343], [7.747, 2.195, 9.539], [3.448, 6.298, 5.522], [4.139, 8.991, 5.232], [7.733, 9.063, 11.659], [6.793, 3.256, 12.516], [6.025, 3.458, 11.047], [2.056, 1.378, 8.701], [2.266, 6.469, 18.698], [9.304, 8.368, 9.694], [8.004, 4.23, 13.089], [8.701, 5.36, 10.332], [1.637, 0.344, 13.273], [10.121, 4.515, 10.29], [1.014, 5.108, 10.917], [1.498, 8.148, 5.103], [10.365, 4.466, 8.69], [1.114, 1.23, 14.508], [6.758, 9.815, 5.472], [2.825, 8.132, 7.313], [6.401, 3.101, 9.471], [8.307, 6.558, 7.983], [2.994, 7.885, 5.706], [3.891, 8.381, 9.645], [5.758, 3.076, 13.759], [0.13, 7.706, 12.999], [8.932, 0.849, 6.522], [2.836, 0.376, 9.646], [9.318, 9.075, 5.204], [3.603, 5.219, 6.783], [0.397, 2.699, 6.775], [4.455, 2.186, 7.17], [5.073, 0.924, 6.333], [9.267, 6.825, 12.986], [10.365, 8.945, 11.989], [5.297, 2.321, 8.569], [10.45, 8.149, 7.312], [1.056, 3.74, 7.883], [3.702, 6.076, 11.07], [9.045, 8.014, 8.141], [8.076, 9.159, 7.564], [2.095, 5.705, 24.838], [7.289, 7.646, 20.039], [9.09, 5.705, 24.834], [7.557, 5.714, 17.172], [5.556, 9.774, 21.224], [3.839, 0.721, 20.833], [2.605, 6.649, 15.382], [9.002, 8.721, 19.444], [9.083, 2.896, 24.894], [2.089, 0.455, 24.844], [0.341, 1.747, 24.472], [0.345, 0.493, 22.888], [0.237, 0.336, 17.548], [9.097, 9.584, 23.374], [9.095, 0.456, 24.845], [0.34, 3.219, 23.085], [3.842, 6.995, 24.47], [8.812, 5.503, 15.391], [0.3, 1.784, 18.986], [5.592, 8.145, 24.897], [7.191, 5.707, 20.689], [5.588, 0.454, 24.83], [5.524, 8.86, 19.318], [7.35, 0.488, 22.888], [2.093, 4.332, 23.366], [9.109, 1.821, 20.945], [7.224, 7.66, 16.443], [0.487, 9.844, 19.353], [7.63, 6.109, 13.803], [2.17, 1.731, 20.887], [9.088, 4.33, 23.368], [7.328, 5.741, 22.888], [9.401, 3.198, 19.42], [2.004, 8.564, 15.603], [5.597, 4.711, 21.259], [5.585, 4.335, 23.37], [2.095, 2.897, 24.895], [0.194, 7.417, 19.829], [2.092, 8.147, 24.896], [9.048, 9.846, 17.657], [1.5, 8.676, 17.479], [2.341, 4.681, 21.209], [7.347, 8.465, 23.085], [7.288, 10.064, 19.338], [5.588, 5.703, 24.848], [3.85, 3.94, 18.898], [3.83, 0.486, 22.882], [9.087, 7.027, 17.949], [5.593, 9.576, 23.367], [5.585, 2.895, 24.895], [5.51, 1.794, 20.664], [3.843, 8.462, 23.077], [8.754, 4.528, 20.874], [3.837, 1.746, 24.464], [7.241, 0.876, 20.831], [3.839, 3.209, 23.069], [2.069, 9.62, 21.265], [7.342, 6.994, 24.472], [0.345, 8.465, 23.075], [0.347, 5.742, 22.883], [7.335, 3.215, 23.075], [0.463, 0.731, 20.835], [0.345, 6.999, 24.466], [2.094, 9.583, 23.368], [3.846, 5.738, 22.886], [2.138, 8.458, 19.529], [10.122, 1.681, 14.103], [7.856, 2.782, 15.345], [7.338, 1.749, 24.466], [9.097, 8.145, 24.897], [0.31, 4.505, 13.975], [7.661, 2.11, 18.759], [3.841, 0.992, 12.722], [0.561, 4.427, 19.38], [5.852, 2.418, 16.489], [9.526, 1.722, 16.745], [4.085, 4.038, 15.595], [3.761, 5.311, 20.081], [6.029, 5.743, 12.543], [1.888, 2.581, 14.924], [9.134, 9.72, 21.209], [3.678, 9.878, 19.25], [9.005, 4.458, 17.832], [0.972, 4.709, 16.56], [5.724, 10.103, 17.544], [7.418, 1.038, 17.093], [9.474, 3.52, 14.902], [4.943, 7.739, 17.628], [6.754, 8.031, 13.934], [3.913, 9.26, 15.268], [6.379, 5.043, 15.549], [5.665, 8.672, 15.977], [0.436, 8.26, 14.485], [4.973, 0.374, 12.236], [4.042, 7.411, 20.246], [0.319, 5.96, 18.257], [5.861, 10.321, 13.101], [6.532, 5.379, 18.808], [2.283, 4.66, 14.986], [2.772, 4.714, 12.979], [2.767, 0.142, 12.598]]}, "structure_after_r2SCAN": {"cell_angstrom": [10.5, 10.5, 30.0], "elements": "Si Si O O O Si O Si Si O O Si O O Si O O O O O O Si O O Si Si Si Si O O O Si O O O O Si O Si O O O O O Si O O O Si O O Si O Si O O Si O O O Si O Si O O O O O Si O Si O O O O Hf O Hf O Hf O O Hf O Hf Hf O O Hf O O O Hf O Hf O Hf O O O Hf O Hf O Hf Hf O Hf O O O O O O O O O O O O Hf O O O O Hf Hf O O Hf O O O Hf Hf Hf O Hf O O Hf O O O O O O O O U O O O O O O O U U O O O O U O B O U O O U O B", "tags": "01101100010001111011011010111101100111011111110010010011101000001100010021211111222212222112121221111122111221211121212122121212122221222111221111111111111111111111111111111", "positions_angstrom": [[5.265, 9.789, 6.158], [7.527, 5.768, 9.26], [5.222, 8.047, 11.844], [4.364, 3.748, 6.563], [6.317, 6.529, 10.098], [2.229, 5.657, 11.855], [2.082, 4.79, 7.214], [4.171, 7.804, 8.172], [0.012, 1.104, 6.885], [4.996, 0.053, 10.95], [4.382, 6.175, 7.891], [0.307, 8.926, 5.894], [2.952, 1.602, 7.368], [7.749, 1.841, 12.118], [9.173, 9.281, 10.993], [1.196, -0.075, 15.98], [1.484, 6.906, 12.579], [5.263, 8.869, 7.536], [9.836, 2.989, 10.892], [9.359, 0.354, 10.66], [6.665, 4.502, 8.684], [3.657, 9.753, 10.44], [1.805, 2.92, 9.116], [0.81, 10.486, 5.997], [8.703, 1.815, 10.795], [8.231, 9.89, 6.13], [6.438, 8.86, 12.541], [5.279, 6.47, 11.408], [2.765, 9.458, 11.765], [7.19, 10.077, 15.639], [0.596, 0.721, 8.383], [5.548, 3.211, 15.279], [7.764, 2.162, 9.503], [3.448, 6.298, 5.522], [4.139, 8.991, 5.232], [7.689, 9.038, 11.576], [6.796, 3.133, 12.493], [6.056, 3.406, 11.035], [2.056, 1.378, 8.701], [2.014, 6.093, 18.976], [9.338, 8.332, 9.695], [7.947, 4.104, 13.161], [8.701, 5.323, 10.338], [1.68, -0.012, 13.534], [10.119, 4.481, 10.287], [1.004, 5.064, 10.935], [1.498, 8.148, 5.103], [10.365, 4.466, 8.69], [1.061, 0.925, 14.682], [6.758, 9.815, 5.472], [2.825, 8.132, 7.313], [6.422, 3.085, 9.45], [8.307, 6.558, 7.983], [2.994, 7.885, 5.706], [3.887, 8.372, 9.645], [5.729, 2.832, 13.678], [0.071, 7.593, 13.057], [8.932, 0.849, 6.522], [2.826, 0.371, 9.648], [9.318, 9.075, 5.204], [3.603, 5.219, 6.783], [0.397, 2.699, 6.775], [4.455, 2.186, 7.17], [5.073, 0.924, 6.333], [9.242, 6.666, 13.081], [10.277, 8.841, 12.068], [5.297, 2.321, 8.569], [10.45, 8.149, 7.312], [1.056, 3.74, 7.883], [3.691, 6.015, 11.157], [9.045, 8.014, 8.141], [8.076, 9.159, 7.564], [1.857, 5.21, 24.965], [7.103, 7.231, 20.145], [8.852, 5.21, 24.961], [7.382, 5.366, 17.242], [5.354, 9.322, 21.342], [3.641, 0.249, 20.969], [2.513, 6.363, 15.477], [8.772, 8.346, 19.532], [8.846, 2.4, 25.021], [1.851, -0.041, 24.971], [0.104, 1.251, 24.599], [0.107, -0.002, 23.015], [0.063, -0.008, 17.696], [8.859, 9.089, 23.501], [8.857, -0.039, 24.973], [0.103, 2.724, 23.213], [3.604, 6.499, 24.597], [8.761, 5.115, 15.465], [0.095, 1.416, 19.14], [5.354, 7.649, 25.024], [6.989, 5.276, 20.801], [5.35, -0.041, 24.957], [5.371, 8.409, 19.428], [7.112, -0.008, 23.015], [1.855, 3.837, 23.494], [8.856, 1.4, 21.012], [7.242, 7.079, 15.977], [0.301, 9.444, 19.462], [7.596, 6.025, 13.93], [1.963, 1.228, 21.016], [8.85, 3.835, 23.495], [7.09, 5.246, 23.015], [9.163, 2.825, 19.498], [1.936, 8.318, 15.696], [5.361, 4.294, 21.359], [5.347, 3.839, 23.498], [1.857, 2.402, 25.022], [-0.104, 7.004, 19.893], [1.854, 7.652, 25.023], [8.862, 9.512, 17.771], [1.371, 8.271, 17.56], [2.034, 3.999, 21.379], [7.109, 7.97, 23.212], [7.06, 9.695, 19.427], [5.35, 5.207, 24.976], [3.78, 3.994, 18.98], [3.592, -0.01, 23.01], [8.849, 6.718, 17.972], [5.355, 9.081, 23.494], [5.347, 2.4, 25.022], [5.286, 1.352, 20.801], [3.606, 7.966, 23.204], [8.545, 4.086, 21.003], [3.599, 1.25, 24.591], [7.016, 0.43, 20.987], [3.602, 2.714, 23.196], [1.88, 9.121, 21.376], [7.104, 6.499, 24.599], [0.107, 7.97, 23.202], [0.109, 5.247, 23.01], [7.097, 2.72, 23.202], [0.214, 0.314, 20.971], [0.107, 6.503, 24.593], [1.856, 9.088, 23.496], [3.609, 5.243, 23.013], [1.995, 8.102, 19.613], [10.071, 1.347, 14.213], [7.786, 2.411, 15.339], [7.1, 1.253, 24.593], [8.86, 7.649, 25.025], [0.246, 4.186, 13.951], [7.418, 1.807, 18.779], [3.778, 0.816, 12.864], [0.31, 4.089, 19.475], [5.697, 2.002, 16.37], [9.349, 1.385, 16.899], [3.992, 3.696, 15.462], [3.437, 4.927, 20.498], [6.014, 5.704, 12.624], [1.777, 2.314, 15.07], [8.905, 9.296, 21.317], [3.525, 9.472, 19.302], [8.9, 4.128, 17.866], [0.857, 4.453, 16.582], [5.584, 9.716, 17.494], [7.289, 0.744, 17.129], [9.372, 3.228, 14.878], [5.341, 7.228, 17.636], [6.754, 7.981, 13.859], [3.879, 8.862, 15.357], [6.294, 4.628, 15.635], [5.716, 8.356, 15.973], [0.375, 8.088, 14.566], [4.928, 0.311, 12.305], [3.978, 7.052, 20.22], [0.101, 5.617, 18.335], [5.883, 10.285, 13.11], [6.575, 4.857, 18.932], [2.179, 4.401, 15.024], [2.673, 4.606, 13.03], [2.735, -0.06, 12.706]]}, "run_times": ["melt and quench of 2 cells with the learned potential PET-MAD, 64 runs (173 atoms): 2,401 to 6,276 s each on 4 vCPUs (AMD EPYC, Intel Xeon).", "r²SCAN relaxation, 126 runs (173 atoms): 574 to 7,458 s each on 16 vCPUs (AMD EPYC, Intel Xeon).", "HSE06 single point, 4 runs (173 atoms): 693 to 2,666 s each on 16 vCPUs (AMD EPYC, Intel Xeon)."]}